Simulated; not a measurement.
{"formula": "ScSi", "space_group": "Cmcm", "property": "electron–phonon coupling and superconductivity", "method": {"name": "Harmonic phonons and their coupling to the electrons by linear response in r²SCAN, without spin–orbit coupling, and then the isotropic Eliashberg equations, with an assumed μ* of 0.13, the conventional value (arXiv:cond-mat/9604124), which we take at the phonons' root mean square energy", "program": "dft", "known_error": "In our tests on 39 superconductors it gave 0.3 to 5.5 times the measured transition temperature, and typically 1.3 times, on 20 its λ was typically 1.5 times the value inferred from experiment, and a few metals that hardly superconduct, or don't, got transitions of up to 12 K."}, "notes": ["The mesh of phonons stands for a supercell 12 Å wide. The electrons' smearing of 0.4 eV, with which the phonons were calculated, can hide a weak charge-density wave. For the sums over the Fermi surface, the phonons and their coupling were interpolated onto a much denser mesh.", "With an eighth of the points on the mesh for the Fermi surface, λ comes out within 1%. The full mesh's density of states is within 3% of the converged one. The phonons' own mesh wasn't refined. At q = (0.5, 0.5, 0) and q = (0.5, 0.5, 0.5) in the reciprocal axes of the cell that is given, where a distortion would double the primitive cell, the phonons are merely interpolated, so an instability there could be missed.", "A transition temperature of zero means that none was found down to 0.1 K."], "values": {"electron_phonon_coupling_lambda": 0.24, "lambda_by_the_element_that_moves": {"Sc": 0.13, "Si": 0.11}, "three_lowest_branches_share_of_lambda_percent": 33, "most_strongly_coupled_share_of_the_zone_that_gives_half_of_lambda_percent": 41, "superconducting_temperature_K": 0.0, "superconducting_temperature_at_other_mu_star_K": {"0.10": 0, "0.16": 0}, "superconducting_temperature_anisotropic_K": 0.0, "sommerfeld_coefficient_with_phonon_enhancement_mJ_per_K2_per_mol_of_formula_units": 2.9, "states_of_both_spins_at_fermi_level_per_eV_per_atom": 0.49, "plasma_energy_eV": 4.0, "root_mean_square_fermi_speed_1e6_m_per_s": 0.48, "coupling_weighted_logarithmic_mean_phonon_energy_meV": 28, "coupling_weighted_root_mean_square_phonon_energy_meV": 32, "lambda_times_mean_square_phonon_energy_meV2": 240, "phonon_energy_below_which_half_of_lambda_lies_meV": 27, "highest_phonon_energy_meV": 49}, "structure": {"cell": {"a": 3.992, "b": 9.892, "c": 3.663}, "sites": [["Sc", "4c", 0, 0.139, 0.25], ["Si", "4c", 0, 0.4193, 0.25]], "relaxed_in": "r²SCAN", "starting_structure": "a calculated one from the Materials Project"}, "ground_state": {"method": "r²SCAN", "program": "dft", "energy_above_hull_meV_per_atom": 0, "magnetic_order": "none"}, "run_times": {"this_property": ["r²SCAN single point (4 atoms, 144 k-points): 4 s on 4 vCPUs (AMD EPYC).", "r²SCAN relaxation (4 atoms, 480 k-points, 3 steps): 8 s on 4 vCPUs (AMD EPYC).", "r²SCAN relaxation (4 atoms, 2,880 k-points, 3 steps): 9 s on 16 vCPUs (AMD EPYC).", "r²SCAN DFPT electron–phonon coupling with its ground state, Boltzmann resistivity and Eliashberg equations (4 atoms, 648 k-points, 24-point q-mesh, 12,288-point fine k- and q-mesh): 26 min on 16 vCPUs (AMD EPYC).", "Together these used 6.9 vCPU-hours."]}}